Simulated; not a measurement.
{"formula": "TiPtZn", "space_group": "P-3m1", "property": "orbital make-up of the electronic states", "method": {"name": "r²SCAN, with Löwdin's projections of the states", "program": "our DFT code", "known_error": "In our tests on 61 crystals, our DFT code and VASP agreed within 0.05 eV on a centre and 1 point on a share nine times in ten, but another choice of orbitals often changes a share by 10 to 60% of itself, and typically moves a centre by 0.1 eV, or by 0.3 for an early metal's d and 0.7 for a metal's p."}, "notes": ["Our DFT code projects the states on free atoms' orbitals, made orthogonal by Löwdin's method, and our own script averages over energy, so counts and shares are approximate.", "A shell's centre is the mean energy of the middle 80% of its filled states, over all its element's atoms, and its marks are the means around their 10% and 90% points. Its count includes its share of the bonds, so a formally empty shell has one too.", "In our tests against measurement (in arXiv:1505.05245 and arXiv:2007.11150), r²SCAN put the d states of Zn and Cd 1.6 to 3.2 eV too high.", "Energies are from the Fermi level, and states are counted down to −12 eV, or −17 for Ti 3d and Zn 3d. A shell may have gaps between its marks, so its centre is a mean and needn't be a level. Weight in a distant band can pull a mark far out, and the centre too.", "Densities of states are of both spins, and are converged to about 5%, except beside narrow peaks and in dips. Those at the Fermi level are averaged over about 0.1 eV, so beside a steep edge they take in its tail.", "The rest of the states lies in shells that aren't named, such as most elements' outer s, or in no orbital, as between the atoms. Most metals' empty p shells aren't projected on, so their neighbours' counts and shares take in part of that weight.", "These states are calculated without spin–orbit coupling, which would split Pt 5d."], "values": {"filled_shells": {"Ti 3d": {"electrons_per_atom": 3.0, "centre_eV": -2.4, "lower_mark_eV": -5.5, "upper_mark_eV": -0.3}, "Pt 5d": {"electrons_per_atom": 9.0, "centre_eV": -4.13, "lower_mark_eV": -5.6, "upper_mark_eV": -2.7}, "Zn 3d": {"electrons_per_atom": 10.0, "centre_eV": -7.46, "lower_mark_eV": -7.8, "upper_mark_eV": -6.9}}, "states_at_the_fermi_level_per_eV_per_atom": 0.3, "mean_states_per_eV_per_atom_in_ranges_from_the_fermi_level": {"−1.5 to 0 eV": 0.54, "−0.3 to 0 eV": 0.49, "0 to 0.3 eV": 0.27, "0 to 1.5 eV": 0.77}, "shares_at_the_fermi_level_percent": {"Ti 3d": 61, "Pt 5d": 13, "Zn 3d": 1, "the rest": 25}, "states_at_the_fermi_level_per_eV_per_atom_of_its_element": {"Ti 3d": 0.56, "Pt 5d": 0.12, "Zn 3d": 0.007}}, "structure": {"cell": {"a": 4.42, "c": 5.405}, "sites": [["Ti", "2d", "1/3", "2/3", 0.21], ["Pt", "2d", "1/3", "2/3", 0.7345], ["Zn", "1a", 0, 0, 0], ["Zn", "1b", 0, 0, 0.5]], "relaxed_in": "r²SCAN", "starting_structure": "a calculated one from the Open Quantum Materials Database"}, "ground_state": {"method": "r²SCAN", "program": "our DFT code", "energy_above_hull_meV_per_atom": 10, "magnetic_order": "none"}, "notes_on_the_results": {"notes": ["Within 1.5 eV of the Fermi level the density of states, per eV and atom and averaged over about 0.1 eV, is highest (1.72) at +1.35 eV. Within 1.5 eV of the Fermi level it is lowest (0.26) at +0.15 eV.", "The remaining notes are on the crystal's structure and ground state.", "The crystal lies 10 meV per atom above another structure of this formula, one built by analogy with a form of TiNiZn, in space group Cmcm."]}, "run_times": {"this_property": ["Our DFT code, r²SCAN single point with density of states (6 atoms, 567 k-points, 3,468-point k-mesh for the density of states): 70 s on 4 vCPUs (Intel Xeon)."]}}